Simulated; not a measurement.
{"formula": "Sb4As3Se", "space_group": "Pm", "property": "electric field gradients and quadrupole couplings", "method": {"name": "r²SCAN+rVV10", "program": "dft", "known_error": "In our tests on 74 crystals, 83 quadrupole couplings of various elements lay typically 10% from the measured ones, and within 25% four times in five, though small ones can be far off."}, "notes": ["The gradients are for atoms at rest. Vzz is the tensor's principal value of largest size. A coupling is the size of eQVzz/h, for the isotope's tabulated quadrupole moment Q (Stone, IAEA, INDC(NDS)-0833, 2021). A site's number counts its element's sites in the structure's order.", "Spin–orbit coupling is left out, which can move the gradients at and beside Sb. In our tests it moved some heavy elements' by next to nothing, and Bi's in Bi₂Se₃ by over half."], "caution": "Some of these results are doubtful; see the notes after them.", "values": {"sites": {"Sb1": {"Vzz_1e21_V_per_m2": 4.16, "asymmetry": 0.52, "isotope": "121Sb", "quadrupole_coupling_size_MHz": 54.6, "highest_NQR_line_MHz": 15.6}, "Sb2": {"Vzz_1e21_V_per_m2": -7.83, "asymmetry": 0.86, "isotope": "121Sb", "quadrupole_coupling_size_MHz": 103, "highest_NQR_line_MHz": 27.8}, "Sb3": {"Vzz_1e21_V_per_m2": 16.5, "asymmetry": 0.44, "isotope": "121Sb", "quadrupole_coupling_size_MHz": 217, "highest_NQR_line_MHz": 62.8}, "Sb4": {"Vzz_1e21_V_per_m2": -8.29, "asymmetry": 0.5, "isotope": "121Sb", "quadrupole_coupling_size_MHz": 109, "highest_NQR_line_MHz": 31.2}, "As1": {"Vzz_1e21_V_per_m2": -2.99, "asymmetry": 0.5, "Vzz_axis": "at 57° to its shortest bond (to Sb)", "isotope": "75As", "quadrupole_coupling_size_MHz": 22.5, "highest_NQR_line_MHz": 11.7}, "As2": {"Vzz_1e21_V_per_m2": -3.5, "asymmetry": 0.57, "Vzz_axis": "at 55° to its shortest bond (to Sb)", "isotope": "75As", "quadrupole_coupling_size_MHz": 26.3, "highest_NQR_line_MHz": 13.9}, "As3": {"Vzz_1e21_V_per_m2": 2.62, "asymmetry": 0.91, "Vzz_axis": "at 42° to its shortest bond (to Sb)", "isotope": "75As", "quadrupole_coupling_size_MHz": 19.7, "highest_NQR_line_MHz": 11.1}, "Se": {"Vzz_1e21_V_per_m2": 7.89, "asymmetry": 0.89}}}, "structure": {"cell": {"a": 7.256, "b": 4, "c": 7.4, "beta": 107.05}, "sites": [["Sb", "1a", 0, 0, 0], ["Sb", "1a", 0.4799, 0, 0.4805], ["Sb", "1b", 0.0124, 0.5, 0.5008], ["Sb", "1b", 0.5093, 0.5, 0.0069], ["As", "1a", 0.2396, 0, 0.6985], ["As", "1a", 0.7414, 0, 0.2003], ["As", "1b", 0.2497, 0.5, 0.2132], ["Se", "1b", 0.7507, 0.5, 0.705]], "relaxed_in": "r²SCAN+rVV10", "starting_structure": "a calculated one from the Alexandria database"}, "ground_state": {"method": "r²SCAN+rVV10", "program": "dft", "energy_above_hull_meV_per_atom": 76, "magnetic_order": "none"}, "notes_on_the_results": {"notes": ["By Löwdin's projections, As1's p orbital along the axis of Vzz holds 1.20 electrons, and the two across it 1.13 each on average; As2's p orbital along the axis of Vzz holds 1.21 electrons, and the two across it 1.13 each on average; As3's p orbital along the axis of Vzz holds 1.14 electrons, and the two across it 1.18 each on average. These counts move charge from anions to cations, so they compare only between sites with like neighbours, and to about 0.03 electron. In our tests an imbalance of under 0.2 electron followed the gradient poorly.", "At Sb1, Sb2, Sb3, Sb4 and Se, a coarser mesh of k-points may change the gradient by up to a quarter, or by 0.04 × 10²¹ V/m² where it is small.", "Where the asymmetry is near 1, Vzz's sign and axis say little."]}, "run_times": {"this_property": ["r²SCAN+rVV10 single point with electric field gradients, 2 runs (8 atoms): 39 s (936 k-points) and 61 s (1,936 k-points) on 16 vCPUs (AMD EPYC).", "r²SCAN+rVV10 single point (8 atoms, 462 k-points): 25 s on 16 vCPUs (AMD EPYC).", "Together these used 33 vCPU-minutes."]}}